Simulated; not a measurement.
{"material": "amorphous SiO₂/largely crystalline HfO₂ with an oxide layer of 50% Ba and 50% Th", "family": "dipole layers between amorphous silica and largely crystalline hafnia", "design": {"dopant": "Ba", "codopant": "Th", "share": 50}, "added_cations_1e14_per_cm2": {"Ba": 3.63, "Th": 3.63}, "method": "Learned potentials made this structure. NEP89 quenched the two films, and PET-MAD relaxed them, and then, with every mass set to 25 u, melted the middle of the stack at 5000 K, held it at 3200 K for 4.5 ps, cooled it to 1400 K in 9 ps and then to 100 K, and relaxed it. r²SCAN at 500 eV (PAW, Γ point, dipole correction) then relaxed it for up to 12 steps, towards 0.12 eV/Å. Atoms tagged 0 stayed where the potentials put them, and those tagged 2 moved as one body. The undoped stacks' and crystalline oxides' values were calculated beforehand in the DFT code, with the same PAW files. A threshold shift is the vacuum step of a blank, which is the same stack with a layer of HfO₂, less this stack's.", "check_against_measurements": "This method missed its check: for six elements, differences between mean shifts were 0.32 V off, where 0.25 was allowed and predicting no change gives 0.44. That supports a large change's direction, and not its size. The other quantities are unchecked. No measured shift was compared for Ba. No measured shift was compared for Th.", "limits": "There is no silicon channel, gate metal or fixed charge, and the layer was put at the interface by hand. The potentials have no explicit long-range electrostatics. PET-MAD's energies favour large dipoles more than r²SCAN's do, so it probably exaggerates differences between layers. The slab's free faces can set its gap. The melt's height is fixed by an assumed volume for each oxide, which the added thickness mostly repeats.", "note": "This is one small glass. Its step scatters from glass to glass by 0.6 to 1.2 V, depending on the layer, so only the mean of many is a prediction. A state's shares are as the DFT code divides it among the atoms, and another division would give other shares.", "zero_of_the_shifts": "The blank only adds HfO₂ to HfO₂, which should shift nothing, yet its vacuum step lies 0.26 ± 0.05 V from that of the stack with no layer, for an unknown cause. So the zero of these shifts is unsure by about that much, and those from the blank were mostly more negative than the measured ones.", "threshold_shift_of_all_cells_V": {"mean": -1.018, "standard_error": 0.074, "cells": 128, "mean_from_the_stack_with_no_layer": -0.753}, "r2SCAN": {"vacuum_step_hafnia_less_silica_eV": -0.907, "slab_gap_eV": 4.312, "highest_filled_state_shares": {"O": 0.96, "Si": 0.0, "Hf": 0.04, "Ba": 0.0, "Th": 0.0}, "lowest_empty_state_shares": {"O": 0.48, "Si": 0.01, "Hf": 0.42, "Ba": 0.02, "Th": 0.08}, "threshold_shift_V": -0.383, "largest_force_left_eV_per_angstrom": 0.109, "dopants": {"Ba": {"effective_coordination_number": 5.07, "oxygen_bond_angstrom": 2.703, "share_of_its_oxygens_on_Si": 0.42, "share_of_its_oxygens_on_Hf": 0.63}, "Th": {"effective_coordination_number": 5.95, "oxygen_bond_angstrom": 2.35, "share_of_its_oxygens_on_Si": 0.38, "share_of_its_oxygens_on_Hf": 0.67}}, "Si_O_Si_bridges": 42, "oxygens_on_one_Si": 12, "O_O_bonds": 0}, "structure_from_the_learned_potentials": {"cell_angstrom": [10.5, 10.5, 30.0], "elements": "O Si O Si O O O Si Si Si Si O O O O O O O Si O O O O O O O O Si Si O O O Si Si Si Si O O O O O Si O Si Si O O Si O O O Si Si Si O O Si O O O O O O O O O O Si Si O O Si O O O Hf Hf O O O O Hf Hf O O Hf O O O Hf Hf O Hf O O O O O O Hf Hf Hf O Hf Hf O O O O O O O O O Hf Hf Hf O O O O Hf Hf O O O Hf O O Hf O Hf Hf O Hf O O O O Hf O O O O O O Ba Th Ba Th O O O O O O Ba O Th Ba Th O O O", "tags": "00011100100010000111001100100010110000110000111000011111110011111011111012211122112222122111112111222211121111111112222122222211112121212212222211111111111111111111", "positions_angstrom": [[5.39, 8.342, 5.906], [2.246, 3.444, 5.99], [2.34, 6.485, 7.974], [2.748, 9.502, 10.892], [9.008, 5.06, 10.816], [7.26, 8.392, 12.339], [1.194, 2.421, 5.272], [0.856, 8.887, 6.488], [7.508, 4.992, 10.125], [4.861, 2.137, 6.604], [2.404, 6.354, 6.345], [0.125, 1.775, 7.597], [9.832, 8.86, 10.234], [1.341, 10.381, 6.051], [5.27, 7.155, 8.222], [6.27, 3.005, 6.616], [5.158, 4.375, 8.465], [2.821, 4.725, 13.496], [3.548, 1.51, 9.471], [4.887, 7.02, 12.59], [3.773, 2.955, 5.697], [7.704, 4.504, 8.5], [9.416, 9.854, 12.632], [1.078, 4.854, 11.531], [3.962, 6.274, 5.976], [1.108, 8.76, 8.086], [2.452, 8.054, 10.215], [6.443, 4.4, 7.469], [5.823, 9.786, 6.52], [7.312, 9.922, 5.931], [7.783, 10.362, 10.632], [1.628, 7.661, 5.75], [6.309, 6.295, 14.938], [2.591, 3.816, 14.914], [0.986, 2.712, 8.577], [5.941, 8.342, 9.077], [6.418, 5.698, 6.477], [5.719, 9.681, 8.148], [3.492, 10.442, 9.822], [0.63, 7.856, 12.582], [4.353, 1.982, 8.156], [0.433, 1.247, 6.094], [5.031, 0.62, 6.046], [8.786, 10.09, 6.483], [0.006, 9.068, 11.714], [5.354, 8.468, 10.545], [3.394, 9.472, 12.362], [1.553, 7.498, 8.987], [9.752, 8.802, 6.22], [9.444, 0.815, 5.632], [1.853, 4.984, 5.655], [2.508, 4.107, 11.965], [0.061, 5.111, 10.274], [6.083, 7.481, 11.657], [1.25, 10.134, 11.367], [2.225, 2.56, 12.253], [7.786, 9.975, 12.251], [4.482, 2.331, 10.499], [0.121, 3.906, 9.224], [8.699, 10.322, 8.099], [7.574, 8.21, 9.074], [6.78, 6.344, 10.673], [3.183, 4.582, 16.208], [0.391, 6.529, 9.601], [1.965, 1.93, 9.593], [2.088, 3.343, 7.589], [3.676, 4.61, 10.894], [8.51, 9.476, 9.479], [4.927, 3.852, 10.078], [6.438, 3.902, 10.707], [7.073, 0.514, 13.172], [5.295, 6.881, 6.62], [8.532, 3.308, 19.287], [7.816, 0.602, 24.724], [7.487, 9.352, 22.91], [5.532, 5.869, 20.533], [8.794, 10.042, 18.986], [2.574, 2.135, 19.539], [10.256, 0.607, 24.673], [4.959, 9.358, 22.714], [1.577, 6.686, 15.456], [10.261, 2.26, 16.46], [1.125, 4.102, 23.199], [2.565, 4.101, 24.726], [5.006, 7.606, 24.672], [8.961, 5.852, 24.299], [2.696, 5.947, 18.23], [7.815, 4.102, 24.728], [2.238, 2.352, 22.911], [9.697, 6.661, 20.486], [1.125, 5.331, 16.987], [3.255, 2.33, 14.823], [7.2, 2.316, 20.398], [1.05, 0.469, 21.043], [2.566, 0.601, 24.725], [6.385, 4.035, 21.146], [9.688, 5.812, 16.58], [3.696, 10.051, 20.041], [7.488, 2.353, 22.912], [3.71, 5.851, 24.3], [3.711, 9.35, 24.299], [6.375, 4.103, 23.2], [4.983, 7.959, 17.544], [2.293, 5.829, 20.217], [1.841, 9.334, 20.27], [2.238, 9.352, 22.911], [1.107, 4.262, 21.053], [6.372, 7.63, 21.112], [0.62, 3.482, 17.823], [0.35, 5.939, 19.083], [3.824, 4.496, 20.596], [5.52, 2.292, 19.275], [6.744, 9.634, 18.984], [3.896, 7.129, 20.376], [4.105, 2.555, 20.609], [1.124, 0.602, 23.2], [8.961, 2.352, 24.301], [10.256, 4.107, 24.669], [10.21, 2.359, 22.715], [1.248, 7.464, 21.055], [7.816, 7.602, 24.725], [1.125, 7.602, 23.197], [8.961, 9.352, 24.3], [2.565, 7.6, 24.723], [10.209, 9.361, 22.714], [10.209, 5.861, 22.714], [6.528, 9.064, 16.826], [9.591, 8.524, 19.904], [8.726, 0.987, 20.386], [5.447, 9.33, 20.525], [2.238, 5.851, 22.911], [4.475, 6.076, 17.17], [6.375, 7.602, 23.199], [8.498, 3.027, 16.206], [6.374, 0.601, 23.199], [6.121, 0.631, 21.153], [7.488, 5.851, 22.913], [10.256, 7.607, 24.67], [5.712, 0.174, 16.21], [3.71, 2.351, 24.301], [4.96, 2.358, 22.717], [5.005, 4.106, 24.672], [5.006, 0.604, 24.671], [4.959, 5.861, 22.716], [5.649, 5.354, 18.623], [0.502, 0.929, 15.141], [9.587, 5.86, 13.797], [0.276, 2.381, 19.974], [3.515, 0.545, 17.47], [8.002, 4.881, 17.747], [10.067, 0.996, 18.045], [2.574, 9.449, 14.859], [0.967, 3.804, 15.257], [7.078, 5.547, 13.77], [7.073, 7.641, 15.452], [4.676, 6.671, 15.118], [0.307, 8.886, 16.237], [8.493, 9.432, 17.108], [2.1, 0.725, 13.596], [6.394, 2.243, 14.68], [2.996, 7.486, 13.758], [6.246, 5.2, 16.217], [1.523, 9.414, 18.412], [8.025, 6.027, 19.732]]}, "structure_after_r2SCAN": {"cell_angstrom": [10.5, 10.5, 30.0], "elements": "O Si O Si O O O Si Si Si Si O O O O O O O Si O O O O O O O O Si Si O O O Si Si Si Si O O O O O Si O Si Si O O Si O O O Si Si Si O O Si O O O O O O O O O O Si Si O O Si O O O Hf Hf O O O O Hf Hf O O Hf O O O Hf Hf O Hf O O O O O O Hf Hf Hf O Hf Hf O O O O O O O O O Hf Hf Hf O O O O Hf Hf O O O Hf O O Hf O Hf Hf O Hf O O O O Hf O O O O O O Ba Th Ba Th O O O O O O Ba O Th Ba Th O O O", "tags": "00011100100010000111001100100010110000110000111000011111110011111011111012211122112222122111112111222211121111111112222122222211112121212212222211111111111111111111", "positions_angstrom": [[5.39, 8.342, 5.906], [2.246, 3.444, 5.99], [2.34, 6.485, 7.974], [2.718, 9.534, 10.855], [9.02, 5.056, 10.803], [7.185, 8.501, 12.364], [1.194, 2.421, 5.272], [0.856, 8.887, 6.488], [7.52, 5.015, 10.123], [4.861, 2.137, 6.604], [2.404, 6.354, 6.345], [0.125, 1.775, 7.597], [9.824, 8.891, 10.253], [1.341, 10.381, 6.051], [5.27, 7.155, 8.222], [6.27, 3.005, 6.616], [5.158, 4.375, 8.465], [2.927, 4.885, 13.394], [3.549, 1.526, 9.467], [4.883, 6.958, 12.497], [3.773, 2.955, 5.697], [7.704, 4.504, 8.5], [9.372, 9.938, 12.613], [1.099, 4.958, 11.492], [3.962, 6.274, 5.976], [1.108, 8.76, 8.086], [2.435, 8.066, 10.215], [6.443, 4.4, 7.469], [5.823, 9.786, 6.52], [7.312, 9.922, 5.931], [7.758, 10.399, 10.593], [1.628, 7.661, 5.75], [6.515, 6.396, 14.947], [2.749, 3.999, 14.826], [0.986, 2.712, 8.577], [5.941, 8.342, 9.077], [6.418, 5.698, 6.477], [5.719, 9.681, 8.148], [3.475, 10.451, 9.773], [0.651, 7.983, 12.617], [4.353, 1.982, 8.156], [0.433, 1.247, 6.094], [5.031, 0.62, 6.046], [8.786, 10.09, 6.483], [-0.008, 9.159, 11.731], [5.365, 8.475, 10.538], [3.434, 9.543, 12.288], [1.553, 7.498, 8.987], [9.752, 8.802, 6.22], [9.444, 0.815, 5.632], [1.853, 4.984, 5.655], [2.54, 4.236, 11.906], [0.055, 5.135, 10.243], [6.112, 7.493, 11.654], [1.248, 10.2, 11.338], [2.252, 2.699, 12.201], [7.744, 10.063, 12.219], [4.492, 2.346, 10.492], [0.121, 3.906, 9.224], [8.699, 10.322, 8.099], [7.578, 8.22, 9.052], [6.843, 6.39, 10.655], [3.341, 4.826, 16.073], [0.354, 6.55, 9.551], [1.969, 1.947, 9.595], [2.088, 3.343, 7.589], [3.681, 4.664, 10.796], [8.502, 9.486, 9.481], [4.938, 3.868, 10.064], [6.435, 3.946, 10.716], [7.039, 0.65, 13.09], [5.295, 6.881, 6.62], [8.704, 3.602, 19.058], [8.057, 0.901, 24.54], [7.729, 9.651, 22.726], [5.794, 6.166, 20.371], [8.984, 10.327, 18.84], [2.771, 2.43, 19.356], [10.498, 0.906, 24.489], [5.2, 9.657, 22.53], [1.777, 6.886, 15.387], [10.429, 2.494, 16.307], [1.366, 4.401, 23.015], [2.806, 4.4, 24.542], [5.247, 7.905, 24.488], [9.202, 6.151, 24.115], [2.931, 6.165, 18.127], [8.057, 4.401, 24.544], [2.479, 2.651, 22.727], [9.934, 6.936, 20.306], [1.325, 5.547, 16.931], [3.421, 2.517, 14.747], [7.394, 2.62, 20.195], [1.24, 0.778, 20.85], [2.807, 0.9, 24.541], [6.666, 4.352, 20.965], [9.919, 6.051, 16.458], [3.823, 10.317, 19.89], [7.729, 2.652, 22.728], [3.951, 6.15, 24.116], [3.952, 9.649, 24.115], [6.616, 4.402, 23.016], [5.025, 8.234, 17.535], [2.562, 6.1, 20.109], [1.961, 9.609, 20.082], [2.479, 9.651, 22.727], [1.346, 4.548, 20.893], [6.614, 7.935, 20.939], [0.833, 3.691, 17.67], [0.598, 6.189, 18.934], [4.093, 4.758, 20.438], [5.726, 2.599, 19.065], [6.928, 9.882, 18.86], [4.147, 7.415, 20.256], [4.312, 2.799, 20.407], [1.366, 0.901, 23.016], [9.203, 2.651, 24.117], [10.498, 4.406, 24.486], [10.452, 2.658, 22.531], [1.474, 7.739, 20.887], [8.057, 7.901, 24.541], [1.367, 7.901, 23.013], [9.202, 9.651, 24.116], [2.806, 7.899, 24.539], [10.451, 9.66, 22.53], [10.45, 6.16, 22.53], [6.675, 9.215, 16.86], [9.861, 8.811, 19.705], [8.902, 1.28, 20.225], [5.577, 9.593, 20.379], [2.479, 6.149, 22.727], [4.645, 6.334, 17.056], [6.616, 7.901, 23.015], [8.698, 3.304, 16.005], [6.616, 0.9, 23.015], [6.276, 0.927, 20.958], [7.729, 6.15, 22.729], [10.498, 7.906, 24.486], [5.838, 0.238, 16.081], [3.952, 2.65, 24.117], [5.201, 2.657, 22.533], [5.247, 4.405, 24.488], [5.248, 0.902, 24.487], [5.2, 6.16, 22.532], [5.908, 5.698, 18.438], [0.639, 1.129, 15.013], [9.834, 5.873, 13.75], [0.469, 2.68, 19.801], [3.615, 0.663, 17.287], [8.139, 5.194, 17.509], [10.254, 1.254, 17.911], [2.726, 9.649, 14.83], [1.126, 3.986, 15.128], [7.305, 5.937, 13.665], [7.355, 7.427, 15.938], [4.97, 7.034, 15.058], [0.378, 9.05, 16.065], [8.632, 9.751, 16.963], [2.268, 0.866, 13.53], [6.488, 2.351, 14.735], [3.151, 7.639, 13.749], [6.244, 5.113, 15.981], [1.698, 9.628, 18.219], [8.269, 6.339, 19.52]]}, "run_times": ["melt and quench of 2 cells with the learned potential PET-MAD, 64 runs (164 atoms): 2,105 to 6,146 s each on 4 vCPUs (AMD EPYC, Intel Xeon).", "r²SCAN relaxation, 128 runs (164 atoms): 163 to 2,644 s each on 16 vCPUs (AMD EPYC, Intel Xeon).", "HSE06 single point, 4 runs (164 atoms): 470 to 730 s each on 16 vCPUs (AMD EPYC, Intel Xeon)."]}